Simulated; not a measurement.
{"material": "amorphous Ca₀.₈Hf₀.₂O₁.₂ on GaN", "family": "amorphous insulators on GaN and silicon carbide", "design": {"channel": "GaN", "host": "Ca", "guest": "Hf", "share": 0.2, "nitrogen": 0}, "what": "one periodic stack of amorphous Ca₀.₈Hf₀.₂O₁.₂ and GaN(0001), with two interfaces", "formula": "Ca40Ga120Hf10H18N120O69", "method": "Quenched from the melt with the learned potential PET-MAD, and partly relaxed in r²SCAN with the channel's inner planes held. The barriers use this stack's line-up, HSE06 edges for the channel, and dielectric-dependent PBE0 edges for the vibrating glass. The channel is two mirrored halves, whose backs are capped with hydrogen and face each other across a gap.", "check_against_measurements": {"summary": "Barriers for holes were compared with 18 photoemission values from three groups, mostly of simple oxides on GaN. A change of insulator within one group's values was 0.63 eV off, against 1.03 eV for predicting no change, but among the metal oxides alone it was hardly better than predicting no change. Barriers for electrons failed the same check (1.6 eV off, no better than no change), and oxynitrides, the interface's own dipole and the other properties are unchecked.", "properties": {"barrier for holes": {"bar": "missed, with an error in a change of 0.63 eV, where 0.5 was allowed and predicting no change gives 1.03", "least_change_taken_as_resolved": "0.65 eV"}}, "failed": {"barrier for electrons": "an error in a change of 1.63 eV, against a bar of 0.50 and 1.60 for predicting no change"}}, "known_limit": "Against 12 measured cases on GaN and SiC, ten of this method's conduction edges were within about 0.8 eV, as often high as low. MgO's was about 3 eV too low, and that of an oxide of Al and Ti 1.5 eV too high. So a change in the barrier for electrons between insulators was no better than predicting none.", "caveats": ["By our own rule, a cell is partly crystallised if its cations' strongest Bragg peak is over half a perfect crystal's. Glassy ones have 0.15 to 0.4 of it, and some lie between.", "The hybrid's gaps of these glasses can miss those of real films by about 2 eV either way. Silica's is 9.9 eV against a measured 8.9 (Afanas'ev and Stesmans, 2000), and MgO's barriers on GaN are 2.3 eV for holes and 0.1 for electrons, against a measured 1.2 and 2.8 (Supardan and colleagues, 2019)."], "quench_ps": 13.8, "partly_crystallised": false, "strongest_bragg_peak_of_the_cations": 0.292, "barriers_ev": {"electrons": 1.801, "holes": 0.269}, "r2scan_gap_at_one_k_point_ev": 1.495, "largest_force_left_ev_angstrom": 0.043, "structure_from_learned_potential": {"lattice_angstrom": [[9.567, 5.524, 0.0], [-9.567, 5.524, 0.0], [0.0, 0.0, 51.178]], "sites_fractional": [["Ga", 0.9887, 0.4803, 0.5495], ["Ga", 0.167, 0.8345, 0.543], ["Ga", 0.9939, 0.0187, 0.5466], ["Ga", 0.1803, 0.3421, 0.5483], ["Ga", 0.326, 0.6702, 0.5515], ["Ga", 0.3231, 0.1525, 0.5489], ["Ga", 0.5036, 0.509, 0.5489], ["Ga", 0.6619, 0.8251, 0.5394], ["Ga", 0.5149, 0.0064, 0.5523], ["Ga", 0.6641, 0.342, 0.5493], ["Ga", 0.8503, 0.6737, 0.5495], ["Ga", 0.8481, 0.1692, 0.5483], ["N", 0.1548, 0.6597, 0.5365], ["N", 0.3429, 0.9959, 0.5361], ["N", 0.1681, 0.1701, 0.5351], ["N", 0.3391, 0.513, 0.5356], ["N", 0.4975, 0.8336, 0.5368], ["N", 0.4895, 0.33, 0.5365], ["N", 0.678, 0.6662, 0.5351], ["N", 0.823, 0.9955, 0.5324], ["N", 0.6771, 0.1748, 0.5378], ["N", 0.8352, 0.5017, 0.5358], ["N", 0.0065, 0.8508, 0.5357], ["N", 0.0092, 0.3306, 0.5343], ["Ga", 0.1648, 0.6635, 0.4977], ["Ga", 0.3363, 0.0013, 0.4974], ["Ga", 0.1678, 0.1681, 0.4973], ["Ga", 0.334, 0.5017, 0.498], ["Ga", 0.4963, 0.8335, 0.4975], ["Ga", 0.4985, 0.3329, 0.4983], ["Ga", 0.6678, 0.6635, 0.4966], ["Ga", 0.8337, 0.0013, 0.4951], ["Ga", 0.6683, 0.1681, 0.4988], ["Ga", 0.8338, 0.4996, 0.4979], ["Ga", 0.9993, 0.8351, 0.497], ["Ga", 0.0015, 0.3333, 0.497], ["N", 0.0, 0.5, 0.485], ["N", 0.1667, 0.8333, 0.485], ["N", 0.0, 0.0, 0.485], ["N", 0.1667, 0.3333, 0.485], ["N", 0.3333, 0.6667, 0.485], ["N", 0.3333, 0.1667, 0.485], ["N", 0.5, 0.5, 0.485], ["N", 0.6667, 0.8333, 0.485], ["N", 0.5, 0.0, 0.485], ["N", 0.6667, 0.3333, 0.485], ["N", 0.8333, 0.6667, 0.485], ["N", 0.8333, 0.1667, 0.485], ["Ga", 0.0, 0.5, 0.4467], ["Ga", 0.1667, 0.8333, 0.4467], ["Ga", 0.0, 0.0, 0.4467], ["Ga", 0.1667, 0.3333, 0.4467], ["Ga", 0.3333, 0.6667, 0.4467], ["Ga", 0.3333, 0.1667, 0.4467], ["Ga", 0.5, 0.5, 0.4467], ["Ga", 0.6667, 0.8333, 0.4467], ["Ga", 0.5, 0.0, 0.4467], ["Ga", 0.6667, 0.3333, 0.4467], ["Ga", 0.8333, 0.6667, 0.4467], ["Ga", 0.8333, 0.1667, 0.4467], ["N", 0.1667, 0.6667, 0.4342], ["N", 0.3333, 1.0, 0.4342], ["N", 0.1667, 0.1667, 0.4342], ["N", 0.3333, 0.5, 0.4342], ["N", 0.5, 0.8333, 0.4342], ["N", 0.5, 0.3333, 0.4342], ["N", 0.6667, 0.6667, 0.4342], ["N", 0.8333, 1.0, 0.4342], ["N", 0.6667, 0.1667, 0.4342], ["N", 0.8333, 0.5, 0.4342], ["N", 0.0, 0.8333, 0.4342], ["N", 1.0, 0.3333, 0.4342], ["Ga", 0.1667, 0.6667, 0.396], ["Ga", 0.3333, 1.0, 0.396], ["Ga", 0.1667, 0.1667, 0.396], ["Ga", 0.3333, 0.5, 0.396], ["Ga", 0.5, 0.8333, 0.396], ["Ga", 0.5, 0.3333, 0.396], ["Ga", 0.6667, 0.6667, 0.396], ["Ga", 0.8333, 1.0, 0.396], ["Ga", 0.6667, 0.1667, 0.396], ["Ga", 0.8333, 0.5, 0.396], ["Ga", 0.0, 0.8333, 0.396], ["Ga", 1.0, 0.3333, 0.396], ["N", 0.0, 0.5, 0.3835], ["N", 0.1667, 0.8333, 0.3835], ["N", 0.0, 0.0, 0.3835], ["N", 0.1667, 0.3333, 0.3835], ["N", 0.3333, 0.6667, 0.3835], ["N", 0.3333, 0.1667, 0.3835], ["N", 0.5, 0.5, 0.3835], ["N", 0.6667, 0.8333, 0.3835], ["N", 0.5, 0.0, 0.3835], ["N", 0.6667, 0.3333, 0.3835], ["N", 0.8333, 0.6667, 0.3835], ["N", 0.8333, 0.1667, 0.3835], ["Ga", 0.0, 0.5, 0.3452], ["Ga", 0.1667, 0.8333, 0.3452], ["Ga", 0.0, 0.0, 0.3452], ["Ga", 0.1667, 0.3333, 0.3452], ["Ga", 0.3333, 0.6667, 0.3452], ["Ga", 0.3333, 0.1667, 0.3452], ["Ga", 0.5, 0.5, 0.3452], ["Ga", 0.6667, 0.8333, 0.3452], ["Ga", 0.5, 0.0, 0.3452], ["Ga", 0.6667, 0.3333, 0.3452], ["Ga", 0.8333, 0.6667, 0.3452], ["Ga", 0.8333, 0.1667, 0.3452], ["N", 0.1667, 0.6667, 0.3327], ["N", 0.3333, 1.0, 0.3327], ["N", 0.1667, 0.1667, 0.3327], ["N", 0.3333, 0.5, 0.3327], ["N", 0.5, 0.8333, 0.3327], ["N", 0.5, 0.3333, 0.3327], ["N", 0.6667, 0.6667, 0.3327], ["N", 0.8333, 1.0, 0.3327], ["N", 0.6667, 0.1667, 0.3327], ["N", 0.8333, 0.5, 0.3327], ["N", 0.0, 0.8333, 0.3327], ["N", 1.0, 0.3333, 0.3327], ["H", 0.3333, 1.0, 0.3128], ["H", 0.1667, 0.1667, 0.3128], ["H", 0.3333, 0.5, 0.3128], ["H", 0.5, 0.8333, 0.3128], ["H", 0.6667, 0.6667, 0.3128], ["H", 0.6667, 0.1667, 0.3128], ["H", 0.8333, 0.5, 0.3128], ["H", 0.0, 0.8333, 0.3128], ["H", 1.0, 0.3333, 0.3128], ["Ga", 0.0011, 0.5022, 0.9996], ["Ga", 0.171, 0.8345, 0.0011], ["Ga", 0.0016, 0.002, 0.9999], ["Ga", 0.1687, 0.3378, 0.9983], ["Ga", 0.3362, 0.668, 0.999], ["Ga", 0.3342, 0.1701, 0.9994], ["Ga", 0.5006, 0.4984, 0.9999], ["Ga", 0.6699, 0.8313, 0.9988], ["Ga", 0.5015, 0.001, 0.0073], ["Ga", 0.6653, 0.3333, 0.9983], ["Ga", 0.838, 0.6662, 0.0017], ["Ga", 0.8361, 0.1656, 0.9984], ["N", 0.1694, 0.6662, 0.0129], ["N", 0.3356, 0.004, 0.0131], ["N", 0.1679, 0.1702, 0.0123], ["N", 0.3363, 0.5027, 0.0121], ["N", 0.5035, 0.8337, 0.0122], ["N", 0.5012, 0.3337, 0.0127], ["N", 0.6683, 0.6654, 0.0125], ["N", 0.8324, 0.9987, 0.0122], ["N", 0.6698, 0.1685, 0.0122], ["N", 0.8327, 0.4963, 0.0123], ["N", 0.0037, 0.8352, 0.0129], ["N", 0.9999, 0.3342, 0.0117], ["Ga", 0.1669, 0.6659, 0.0507], ["Ga", 0.3318, 0.001, 0.0517], ["Ga", 0.1668, 0.1676, 0.0503], ["Ga", 0.3334, 0.4997, 0.0503], ["Ga", 0.5005, 0.831, 0.0513], ["Ga", 0.5004, 0.3335, 0.0505], ["Ga", 0.6665, 0.6662, 0.0506], ["Ga", 0.8332, 0.9999, 0.0503], ["Ga", 0.6698, 0.1696, 0.0511], ["Ga", 0.8334, 0.4991, 0.0506], ["Ga", 0.0003, 0.834, 0.0509], ["Ga", 0.0005, 0.3336, 0.05], ["N", 0.0, 0.5, 0.0633], ["N", 0.1667, 0.8333, 0.0633], ["N", 0.0, 0.0, 0.0633], ["N", 0.1667, 0.3333, 0.0633], ["N", 0.3333, 0.6667, 0.0633], ["N", 0.3333, 0.1667, 0.0633], ["N", 0.5, 0.5, 0.0633], ["N", 0.6667, 0.8333, 0.0633], ["N", 0.5, 0.0, 0.0633], ["N", 0.6667, 0.3333, 0.0633], ["N", 0.8333, 0.6667, 0.0633], ["N", 0.8333, 0.1667, 0.0633], ["Ga", 0.0, 0.5, 0.1015], ["Ga", 0.1667, 0.8333, 0.1015], ["Ga", 0.0, 0.0, 0.1015], ["Ga", 0.1667, 0.3333, 0.1015], ["Ga", 0.3333, 0.6667, 0.1015], ["Ga", 0.3333, 0.1667, 0.1015], ["Ga", 0.5, 0.5, 0.1015], ["Ga", 0.6667, 0.8333, 0.1015], ["Ga", 0.5, 0.0, 0.1015], ["Ga", 0.6667, 0.3333, 0.1015], ["Ga", 0.8333, 0.6667, 0.1015], ["Ga", 0.8333, 0.1667, 0.1015], ["N", 0.1667, 0.6667, 0.114], ["N", 0.3333, 1.0, 0.114], ["N", 0.1667, 0.1667, 0.114], ["N", 0.3333, 0.5, 0.114], ["N", 0.5, 0.8333, 0.114], ["N", 0.5, 0.3333, 0.114], ["N", 0.6667, 0.6667, 0.114], ["N", 0.8333, 1.0, 0.114], ["N", 0.6667, 0.1667, 0.114], ["N", 0.8333, 0.5, 0.114], ["N", 0.0, 0.8333, 0.114], ["N", 1.0, 0.3333, 0.114], ["Ga", 0.1667, 0.6667, 0.1522], ["Ga", 0.3333, 1.0, 0.1522], ["Ga", 0.1667, 0.1667, 0.1522], ["Ga", 0.3333, 0.5, 0.1522], ["Ga", 0.5, 0.8333, 0.1522], ["Ga", 0.5, 0.3333, 0.1522], ["Ga", 0.6667, 0.6667, 0.1522], ["Ga", 0.8333, 1.0, 0.1522], ["Ga", 0.6667, 0.1667, 0.1522], ["Ga", 0.8333, 0.5, 0.1522], ["Ga", 0.0, 0.8333, 0.1522], ["Ga", 1.0, 0.3333, 0.1522], ["N", 0.0, 0.5, 0.1648], ["N", 0.1667, 0.8333, 0.1648], ["N", 0.0, 0.0, 0.1648], ["N", 0.1667, 0.3333, 0.1648], ["N", 0.3333, 0.6667, 0.1648], ["N", 0.3333, 0.1667, 0.1648], ["N", 0.5, 0.5, 0.1648], ["N", 0.6667, 0.8333, 0.1648], ["N", 0.5, 0.0, 0.1648], ["N", 0.6667, 0.3333, 0.1648], ["N", 0.8333, 0.6667, 0.1648], ["N", 0.8333, 0.1667, 0.1648], ["Ga", 0.0, 0.5, 0.203], ["Ga", 0.1667, 0.8333, 0.203], ["Ga", 0.0, 0.0, 0.203], ["Ga", 0.1667, 0.3333, 0.203], ["Ga", 0.3333, 0.6667, 0.203], ["Ga", 0.3333, 0.1667, 0.203], ["Ga", 0.5, 0.5, 0.203], ["Ga", 0.6667, 0.8333, 0.203], ["Ga", 0.5, 0.0, 0.203], ["Ga", 0.6667, 0.3333, 0.203], ["Ga", 0.8333, 0.6667, 0.203], ["Ga", 0.8333, 0.1667, 0.203], ["N", 0.1667, 0.6667, 0.2155], ["N", 0.3333, 1.0, 0.2155], ["N", 0.1667, 0.1667, 0.2155], ["N", 0.3333, 0.5, 0.2155], ["N", 0.5, 0.8333, 0.2155], ["N", 0.5, 0.3333, 0.2155], ["N", 0.6667, 0.6667, 0.2155], ["N", 0.8333, 1.0, 0.2155], ["N", 0.6667, 0.1667, 0.2155], ["N", 0.8333, 0.5, 0.2155], ["N", 0.0, 0.8333, 0.2155], ["N", 1.0, 0.3333, 0.2155], ["H", 0.3333, 1.0, 0.2354], ["H", 0.1667, 0.1667, 0.2354], ["H", 0.3333, 0.5, 0.2354], ["H", 0.5, 0.8333, 0.2354], ["H", 0.6667, 0.6667, 0.2354], ["H", 0.6667, 0.1667, 0.2354], ["H", 0.8333, 0.5, 0.2354], ["H", 0.0, 0.8333, 0.2354], ["H", 1.0, 0.3333, 0.2354], ["O", 0.0684, 0.843, 0.8618], ["Ca", 0.6432, 0.4048, 0.6605], ["O", 0.1254, 0.9751, 0.7794], ["Ca", 0.0247, 0.8445, 0.9437], ["O", 0.0546, 0.0955, 0.7323], ["O", 0.2605, 0.2391, 0.6913], ["Hf", 0.3478, 0.7605, 0.7986], ["O", 0.3635, 0.1612, 0.7375], ["O", 0.8437, 0.1693, 0.6245], ["O", 0.6427, 0.495, 0.9194], ["O", 0.9324, 0.099, 0.5761], ["O", 0.1127, 0.751, 0.9153], ["O", 0.3315, 0.9239, 0.8075], ["O", 0.6795, 0.0697, 0.8573], ["Ca", 0.626, 0.5988, 0.88], ["O", 0.0126, 0.5258, 0.963], ["O", 0.7758, 0.0272, 0.7367], ["Ca", 0.4325, 0.3222, 0.5991], ["O", 0.123, 0.4567, 0.6289], ["Ca", 0.7754, 0.9752, 0.8269], ["O", 0.0384, 0.3058, 0.7955], ["Hf", 0.1147, 0.3629, 0.832], ["O", 0.8233, 0.7812, 0.9171], ["O", 0.3452, 0.3285, 0.9158], ["O", 0.2215, 0.5763, 0.8141], ["Ca", 0.7397, 0.1419, 0.7034], ["Ca", 0.9309, 0.0702, 0.6591], ["O", 0.8327, 0.4823, 0.6322], ["O", 0.39, 0.1346, 0.862], ["Ca", 0.0536, 0.5117, 0.7798], ["O", 0.1047, 0.1656, 0.6272], ["O", 0.134, 0.8366, 0.6276], ["Ca", 0.308, 0.9814, 0.7629], ["Hf", 0.8626, 0.9369, 0.7153], ["O", 0.849, 0.913, 0.792], ["O", 0.7162, 0.8283, 0.8624], ["Ca", 0.2514, 0.2347, 0.8754], ["O", 0.4869, 0.6772, 0.8979], ["O", 0.738, 0.9275, 0.6849], ["Ca", 0.948, 0.4194, 0.6672], ["O", 0.9983, 0.6712, 0.8054], ["O", 0.5228, 0.5579, 0.5832], ["O", 0.1438, 0.5016, 0.734], ["O", 0.7597, 0.5029, 0.8696], ["Hf", 0.2066, 0.0744, 0.7146], ["O", 0.9465, 0.3924, 0.5824], ["Ca", 0.0029, 0.7678, 0.6676], ["Ca", 0.9592, 0.6, 0.8462], ["Ca", 0.6203, 0.2699, 0.8806], ["O", 0.6437, 0.3778, 0.583], ["O", 0.9151, 0.7092, 0.5831], ["Ca", 0.032, 0.9369, 0.6073], ["O", 0.3439, 0.6837, 0.9631], ["O", 0.7973, 0.8396, 0.6252], ["O", 0.953, 0.238, 0.686], ["O", 0.0014, 0.0028, 0.9645], ["O", 0.8457, 0.6645, 0.9652], ["O", 0.6677, 0.806, 0.963], ["Ca", 0.6764, 0.8539, 0.766], ["Hf", 0.4894, 0.3102, 0.9387], ["Ca", 0.7304, 0.9719, 0.6033], ["O", 0.0157, 0.1592, 0.8466], ["Ca", 0.8689, 0.5384, 0.9088], ["Ca", 0.1259, 0.316, 0.7141], ["O", 0.5519, 0.853, 0.8015], ["Ca", 0.8048, 0.5451, 0.7136], ["Hf", 0.1788, 0.6737, 0.9448], ["O", 0.0352, 0.6177, 0.6922], ["O", 0.2135, 0.3577, 0.5837], ["Hf", 0.1335, 0.6726, 0.7269], ["O", 0.2006, 0.8844, 0.7204], ["O", 0.1741, 0.5341, 0.9178], ["Ca", 0.3513, 0.5575, 0.6093], ["Ca", 0.9336, 0.9175, 0.8799], ["O", 0.6419, 0.3118, 0.963], ["Ca", 0.0291, 0.1096, 0.7767], ["Ca", 0.2677, 0.5904, 0.8768], ["Ca", 0.9319, 0.7687, 0.7726], ["O", 0.8192, 0.3158, 0.9092], ["O", 0.2806, 0.095, 0.5831], ["Ca", 0.4805, 0.029, 0.8391], ["O", 0.1897, 0.8366, 0.9659], ["O", 0.4905, 0.1668, 0.9161], ["Ca", 0.7212, 0.2773, 0.61], ["O", 0.0242, 0.432, 0.8563], ["O", 0.5593, 0.0238, 0.5874], ["Ca", 0.1635, 0.1825, 0.9416], ["O", 0.2882, 0.4213, 0.8536], ["O", 0.743, 0.3413, 0.6909], ["O", 0.4744, 0.2108, 0.6325], ["O", 0.7886, 0.7662, 0.7365], ["Ca", 0.658, 0.7246, 0.6616], ["O", 0.2963, 0.6951, 0.5855], ["O", 0.3958, 0.8405, 0.8682], ["Ca", 0.7224, 0.6002, 0.6086], ["Ca", 0.3565, 0.5242, 0.9356], ["Ca", 0.0474, 0.611, 0.6092], ["Ca", 0.6582, 0.1501, 0.9372], ["Ca", 0.2662, 0.9263, 0.8864], ["O", 0.7666, 0.6277, 0.6767], ["Ca", 0.9912, 0.3453, 0.9397], ["O", 0.9642, 0.6109, 0.7471], ["O", 0.0114, 0.954, 0.6874], ["Hf", 0.6927, 0.6553, 0.9455], ["Ca", 0.8292, 0.9867, 0.9382], ["Hf", 0.0384, 0.2836, 0.6081], ["Hf", 0.585, 0.8748, 0.8818], ["Ca", 0.3599, 0.9942, 0.6129], ["O", 0.3368, 0.1797, 0.9638], ["O", 0.8288, 0.1591, 0.9628], ["O", 0.2814, 0.7494, 0.7625], ["O", 0.681, 0.9992, 0.9104], ["Ca", 0.3086, 0.27, 0.6513], ["O", 0.0155, 0.1137, 0.906], ["O", 0.49, 0.4948, 0.6374], ["Ca", 0.1263, 0.9018, 0.8195], ["O", 0.1723, 0.3569, 0.9628], ["O", 0.5115, 0.4973, 0.9632], ["Ca", 0.8915, 0.2051, 0.8801]]}, "structure_after_r2scan": {"lattice_angstrom": [[9.567, 5.524, 0.0], [-9.567, 5.524, 0.0], [0.0, 0.0, 51.178]], "sites_fractional": [["Ga", 0.9879, 0.4802, 0.5502], ["Ga", 0.1663, 0.834, 0.5437], ["Ga", 0.993, 0.0173, 0.5467], ["Ga", 0.1782, 0.3411, 0.5488], ["Ga", 0.3251, 0.6704, 0.5517], ["Ga", 0.322, 0.1524, 0.5491], ["Ga", 0.5022, 0.5087, 0.5491], ["Ga", 0.6609, 0.825, 0.5397], ["Ga", 0.5136, 0.0056, 0.5524], ["Ga", 0.6636, 0.3417, 0.5499], ["Ga", 0.8488, 0.6738, 0.5496], ["Ga", 0.8461, 0.1667, 0.5484], ["N", 0.154, 0.6596, 0.5366], ["N", 0.3416, 0.996, 0.5362], ["N", 0.1669, 0.1698, 0.5353], ["N", 0.3374, 0.5119, 0.5358], ["N", 0.4966, 0.8332, 0.5367], ["N", 0.4891, 0.3299, 0.5368], ["N", 0.6765, 0.666, 0.5352], ["N", 0.8227, 0.9948, 0.5324], ["N", 0.6764, 0.1745, 0.538], ["N", 0.8348, 0.5017, 0.5361], ["N", 0.0058, 0.85, 0.5358], ["N", 0.0072, 0.33, 0.5348], ["Ga", 0.1645, 0.6635, 0.498], ["Ga", 0.3361, 0.0011, 0.4977], ["Ga", 0.1677, 0.1682, 0.4975], ["Ga", 0.3336, 0.5016, 0.4982], ["Ga", 0.4961, 0.8335, 0.4976], ["Ga", 0.4983, 0.3328, 0.4986], ["Ga", 0.6678, 0.6636, 0.4968], ["Ga", 0.8335, 0.0012, 0.4953], ["Ga", 0.6683, 0.1683, 0.499], ["Ga", 0.8338, 0.4996, 0.4983], ["Ga", 0.9995, 0.8353, 0.4973], ["Ga", 0.0015, 0.3334, 0.4974], ["N", 0.0, 0.5, 0.485], ["N", 0.1667, 0.8333, 0.485], ["N", 0.0, 0.0, 0.485], ["N", 0.1667, 0.3333, 0.485], ["N", 0.3333, 0.6667, 0.485], ["N", 0.3333, 0.1667, 0.485], ["N", 0.5, 0.5, 0.485], ["N", 0.6667, 0.8333, 0.485], ["N", 0.5, 0.0, 0.485], ["N", 0.6667, 0.3333, 0.485], ["N", 0.8333, 0.6667, 0.485], ["N", 0.8333, 0.1667, 0.485], ["Ga", 0.0, 0.5, 0.4467], ["Ga", 0.1667, 0.8333, 0.4467], ["Ga", 0.0, 0.0, 0.4467], ["Ga", 0.1667, 0.3333, 0.4467], ["Ga", 0.3333, 0.6667, 0.4467], ["Ga", 0.3333, 0.1667, 0.4467], ["Ga", 0.5, 0.5, 0.4467], ["Ga", 0.6667, 0.8333, 0.4467], ["Ga", 0.5, 0.0, 0.4467], ["Ga", 0.6667, 0.3333, 0.4467], ["Ga", 0.8333, 0.6667, 0.4467], ["Ga", 0.8333, 0.1667, 0.4467], ["N", 0.1667, 0.6667, 0.4342], ["N", 0.3333, 1.0, 0.4342], ["N", 0.1667, 0.1667, 0.4342], ["N", 0.3333, 0.5, 0.4342], ["N", 0.5, 0.8333, 0.4342], ["N", 0.5, 0.3333, 0.4342], ["N", 0.6667, 0.6667, 0.4342], ["N", 0.8333, 1.0, 0.4342], ["N", 0.6667, 0.1667, 0.4342], ["N", 0.8333, 0.5, 0.4342], ["N", 0.0, 0.8333, 0.4342], ["N", 1.0, 0.3333, 0.4342], ["Ga", 0.1667, 0.6667, 0.396], ["Ga", 0.3333, 1.0, 0.396], ["Ga", 0.1667, 0.1667, 0.396], ["Ga", 0.3333, 0.5, 0.396], ["Ga", 0.5, 0.8333, 0.396], ["Ga", 0.5, 0.3333, 0.396], ["Ga", 0.6667, 0.6667, 0.396], ["Ga", 0.8333, 1.0, 0.396], ["Ga", 0.6667, 0.1667, 0.396], ["Ga", 0.8333, 0.5, 0.396], ["Ga", 0.0, 0.8333, 0.396], ["Ga", 1.0, 0.3333, 0.396], ["N", 0.0, 0.5, 0.3835], ["N", 0.1667, 0.8333, 0.3835], ["N", 0.0, 0.0, 0.3835], ["N", 0.1667, 0.3333, 0.3835], ["N", 0.3333, 0.6667, 0.3835], ["N", 0.3333, 0.1667, 0.3835], ["N", 0.5, 0.5, 0.3835], ["N", 0.6667, 0.8333, 0.3835], ["N", 0.5, 0.0, 0.3835], ["N", 0.6667, 0.3333, 0.3835], ["N", 0.8333, 0.6667, 0.3835], ["N", 0.8333, 0.1667, 0.3835], ["Ga", 0.0, 0.5, 0.3452], ["Ga", 0.1667, 0.8333, 0.3452], ["Ga", 0.0, 0.0, 0.3452], ["Ga", 0.1667, 0.3333, 0.3452], ["Ga", 0.3333, 0.6667, 0.3452], ["Ga", 0.3333, 0.1667, 0.3452], ["Ga", 0.5, 0.5, 0.3452], ["Ga", 0.6667, 0.8333, 0.3452], ["Ga", 0.5, 0.0, 0.3452], ["Ga", 0.6667, 0.3333, 0.3452], ["Ga", 0.8333, 0.6667, 0.3452], ["Ga", 0.8333, 0.1667, 0.3452], ["N", 0.1667, 0.6667, 0.3327], ["N", 0.3333, 1.0, 0.3327], ["N", 0.1667, 0.1667, 0.3327], ["N", 0.3333, 0.5, 0.3327], ["N", 0.5, 0.8333, 0.3327], ["N", 0.5, 0.3333, 0.3327], ["N", 0.6667, 0.6667, 0.3327], ["N", 0.8333, 1.0, 0.3327], ["N", 0.6667, 0.1667, 0.3327], ["N", 0.8333, 0.5, 0.3327], ["N", 0.0, 0.8333, 0.3327], ["N", 1.0, 0.3333, 0.3327], ["H", 0.3333, 1.0, 0.3128], ["H", 0.1667, 0.1667, 0.3128], ["H", 0.3333, 0.5, 0.3128], ["H", 0.5, 0.8333, 0.3128], ["H", 0.6667, 0.6667, 0.3128], ["H", 0.6667, 0.1667, 0.3128], ["H", 0.8333, 0.5, 0.3128], ["H", 0.0, 0.8333, 0.3128], ["H", 1.0, 0.3333, 0.3128], ["Ga", 0.9988, 0.4998, 0.9998], ["Ga", 0.1685, 0.8325, 0.0007], ["Ga", 0.9996, 0.0001, 0.9999], ["Ga", 0.1664, 0.3356, 0.9984], ["Ga", 0.3335, 0.6664, 0.9987], ["Ga", 0.3327, 0.1692, 0.9995], ["Ga", 0.4984, 0.4972, 0.0001], ["Ga", 0.6682, 0.8303, 0.9992], ["Ga", 0.5, 0.0001, 0.0071], ["Ga", 0.6632, 0.3316, 0.9984], ["Ga", 0.8358, 0.6649, 0.0017], ["Ga", 0.8338, 0.1634, 0.9986], ["N", 0.1674, 0.6649, 0.0128], ["N", 0.3335, 0.002, 0.0129], ["N", 0.1661, 0.1685, 0.0124], ["N", 0.3341, 0.5015, 0.012], ["N", 0.5011, 0.8322, 0.0121], ["N", 0.4997, 0.3327, 0.0129], ["N", 0.6667, 0.6642, 0.0128], ["N", 0.8311, 0.9974, 0.0125], ["N", 0.6684, 0.1673, 0.0124], ["N", 0.831, 0.4954, 0.0124], ["N", 0.0021, 0.8336, 0.0129], ["N", 0.998, 0.3324, 0.0119], ["Ga", 0.1666, 0.6658, 0.0505], ["Ga", 0.3314, 0.0007, 0.0514], ["Ga", 0.1664, 0.1675, 0.0502], ["Ga", 0.333, 0.4996, 0.0501], ["Ga", 0.5002, 0.8308, 0.051], ["Ga", 0.5002, 0.3335, 0.0505], ["Ga", 0.6664, 0.666, 0.0506], ["Ga", 0.8332, 0.9998, 0.0503], ["Ga", 0.6695, 0.1693, 0.051], ["Ga", 0.8331, 0.499, 0.0505], ["Ga", 0.0001, 0.8338, 0.0507], ["Ga", 0.0003, 0.3333, 0.05], ["N", 0.0, 0.5, 0.0633], ["N", 0.1667, 0.8333, 0.0633], ["N", 0.0, 0.0, 0.0633], ["N", 0.1667, 0.3333, 0.0633], ["N", 0.3333, 0.6667, 0.0633], ["N", 0.3333, 0.1667, 0.0633], ["N", 0.5, 0.5, 0.0633], ["N", 0.6667, 0.8333, 0.0633], ["N", 0.5, 0.0, 0.0633], ["N", 0.6667, 0.3333, 0.0633], ["N", 0.8333, 0.6667, 0.0633], ["N", 0.8333, 0.1667, 0.0633], ["Ga", 0.0, 0.5, 0.1015], ["Ga", 0.1667, 0.8333, 0.1015], ["Ga", 0.0, 0.0, 0.1015], ["Ga", 0.1667, 0.3333, 0.1015], ["Ga", 0.3333, 0.6667, 0.1015], ["Ga", 0.3333, 0.1667, 0.1015], ["Ga", 0.5, 0.5, 0.1015], ["Ga", 0.6667, 0.8333, 0.1015], ["Ga", 0.5, 0.0, 0.1015], ["Ga", 0.6667, 0.3333, 0.1015], ["Ga", 0.8333, 0.6667, 0.1015], ["Ga", 0.8333, 0.1667, 0.1015], ["N", 0.1667, 0.6667, 0.114], ["N", 0.3333, 1.0, 0.114], ["N", 0.1667, 0.1667, 0.114], ["N", 0.3333, 0.5, 0.114], ["N", 0.5, 0.8333, 0.114], ["N", 0.5, 0.3333, 0.114], ["N", 0.6667, 0.6667, 0.114], ["N", 0.8333, 1.0, 0.114], ["N", 0.6667, 0.1667, 0.114], ["N", 0.8333, 0.5, 0.114], ["N", 0.0, 0.8333, 0.114], ["N", 1.0, 0.3333, 0.114], ["Ga", 0.1667, 0.6667, 0.1522], ["Ga", 0.3333, 1.0, 0.1522], ["Ga", 0.1667, 0.1667, 0.1522], ["Ga", 0.3333, 0.5, 0.1522], ["Ga", 0.5, 0.8333, 0.1522], ["Ga", 0.5, 0.3333, 0.1522], ["Ga", 0.6667, 0.6667, 0.1522], ["Ga", 0.8333, 1.0, 0.1522], ["Ga", 0.6667, 0.1667, 0.1522], ["Ga", 0.8333, 0.5, 0.1522], ["Ga", 0.0, 0.8333, 0.1522], ["Ga", 1.0, 0.3333, 0.1522], ["N", 0.0, 0.5, 0.1648], ["N", 0.1667, 0.8333, 0.1648], ["N", 0.0, 0.0, 0.1648], ["N", 0.1667, 0.3333, 0.1648], ["N", 0.3333, 0.6667, 0.1648], ["N", 0.3333, 0.1667, 0.1648], ["N", 0.5, 0.5, 0.1648], ["N", 0.6667, 0.8333, 0.1648], ["N", 0.5, 0.0, 0.1648], ["N", 0.6667, 0.3333, 0.1648], ["N", 0.8333, 0.6667, 0.1648], ["N", 0.8333, 0.1667, 0.1648], ["Ga", 0.0, 0.5, 0.203], ["Ga", 0.1667, 0.8333, 0.203], ["Ga", 0.0, 0.0, 0.203], ["Ga", 0.1667, 0.3333, 0.203], ["Ga", 0.3333, 0.6667, 0.203], ["Ga", 0.3333, 0.1667, 0.203], ["Ga", 0.5, 0.5, 0.203], ["Ga", 0.6667, 0.8333, 0.203], ["Ga", 0.5, 0.0, 0.203], ["Ga", 0.6667, 0.3333, 0.203], ["Ga", 0.8333, 0.6667, 0.203], ["Ga", 0.8333, 0.1667, 0.203], ["N", 0.1667, 0.6667, 0.2155], ["N", 0.3333, 1.0, 0.2155], ["N", 0.1667, 0.1667, 0.2155], ["N", 0.3333, 0.5, 0.2155], ["N", 0.5, 0.8333, 0.2155], ["N", 0.5, 0.3333, 0.2155], ["N", 0.6667, 0.6667, 0.2155], ["N", 0.8333, 1.0, 0.2155], ["N", 0.6667, 0.1667, 0.2155], ["N", 0.8333, 0.5, 0.2155], ["N", 0.0, 0.8333, 0.2155], ["N", 1.0, 0.3333, 0.2155], ["H", 0.3333, 1.0, 0.2354], ["H", 0.1667, 0.1667, 0.2354], ["H", 0.3333, 0.5, 0.2354], ["H", 0.5, 0.8333, 0.2354], ["H", 0.6667, 0.6667, 0.2354], ["H", 0.6667, 0.1667, 0.2354], ["H", 0.8333, 0.5, 0.2354], ["H", 0.0, 0.8333, 0.2354], ["H", 1.0, 0.3333, 0.2354], ["O", 0.0322, 0.8063, 0.8614], ["Ca", 0.641, 0.3972, 0.661], ["O", 0.0898, 0.9373, 0.7793], ["Ca", 0.0163, 0.8394, 0.9427], ["O", 0.028, 0.0731, 0.7316], ["O", 0.2496, 0.2151, 0.6914], ["Hf", 0.3178, 0.7282, 0.7987], ["O", 0.3132, 0.1421, 0.7422], ["O", 0.8396, 0.1661, 0.6245], ["O", 0.6373, 0.4919, 0.9204], ["O", 0.9288, 0.0964, 0.5766], ["O", 0.0912, 0.7329, 0.9155], ["O", 0.2936, 0.8862, 0.8078], ["O", 0.65, 0.0484, 0.8577], ["Ca", 0.6099, 0.5813, 0.8806], ["O", 0.0063, 0.5166, 0.9634], ["O", 0.7475, 0.0021, 0.7366], ["Ca", 0.4321, 0.3222, 0.5996], ["O", 0.1202, 0.4531, 0.6299], ["Ca", 0.7458, 0.9496, 0.8261], ["O", 0.0181, 0.2874, 0.7943], ["Hf", 0.0831, 0.3308, 0.8317], ["O", 0.8129, 0.7785, 0.9173], ["O", 0.3395, 0.3223, 0.9159], ["O", 0.1907, 0.5554, 0.8173], ["Ca", 0.7285, 0.1297, 0.7028], ["Ca", 0.9183, 0.0564, 0.6591], ["O", 0.8339, 0.4985, 0.6331], ["O", 0.3619, 0.1024, 0.8629], ["Ca", 0.0138, 0.4982, 0.7831], ["O", 0.0987, 0.1607, 0.628], ["O", 0.1317, 0.8368, 0.6268], ["Ca", 0.2805, 0.9589, 0.7638], ["Hf", 0.8389, 0.917, 0.7147], ["O", 0.8189, 0.8863, 0.7916], ["O", 0.6942, 0.8095, 0.8626], ["Ca", 0.2377, 0.2154, 0.8769], ["O", 0.4691, 0.659, 0.8979], ["O", 0.7197, 0.9152, 0.684], ["Ca", 0.9686, 0.4278, 0.6744], ["O", 0.9521, 0.6357, 0.8057], ["O", 0.5198, 0.5564, 0.5833], ["O", 0.1545, 0.5146, 0.7112], ["O", 0.7306, 0.4725, 0.8702], ["Hf", 0.182, 0.0497, 0.7147], ["O", 0.9479, 0.3975, 0.5835], ["Ca", 0.9584, 0.7455, 0.6633], ["Ca", 0.9251, 0.5661, 0.8463], ["Ca", 0.5991, 0.2384, 0.8793], ["O", 0.6444, 0.3773, 0.5837], ["O", 0.9104, 0.7132, 0.5832], ["Ca", 0.0322, 0.9389, 0.6068], ["O", 0.3354, 0.6785, 0.963], ["O", 0.7926, 0.8349, 0.6267], ["O", 0.9426, 0.2199, 0.6873], ["O", 0.996, 0.9978, 0.9646], ["O", 0.8399, 0.6623, 0.9654], ["O", 0.664, 0.8041, 0.9636], ["Ca", 0.6475, 0.8286, 0.7652], ["Hf", 0.4856, 0.3067, 0.9388], ["Ca", 0.7261, 0.9692, 0.6038], ["O", 0.9787, 0.1263, 0.8456], ["Ca", 0.8511, 0.5177, 0.9084], ["Ca", 0.1254, 0.3025, 0.7127], ["O", 0.5226, 0.8272, 0.8015], ["Ca", 0.7881, 0.5417, 0.714], ["Hf", 0.1677, 0.664, 0.9444], ["O", 0.9989, 0.6289, 0.6931], ["O", 0.2088, 0.3541, 0.5842], ["Hf", 0.1187, 0.6615, 0.7245], ["O", 0.2039, 0.8738, 0.7214], ["O", 0.1639, 0.5243, 0.9177], ["Ca", 0.3452, 0.5532, 0.6094], ["Ca", 0.915, 0.9048, 0.8785], ["O", 0.6363, 0.3051, 0.9635], ["Ca", 0.0039, 0.0822, 0.7758], ["Ca", 0.2501, 0.5676, 0.8753], ["Ca", 0.8963, 0.7372, 0.7721], ["O", 0.8093, 0.2986, 0.9097], ["O", 0.2787, 0.0956, 0.5833], ["Ca", 0.4501, 0.9983, 0.8382], ["O", 0.1804, 0.8289, 0.9654], ["O", 0.4877, 0.1643, 0.9167], ["Ca", 0.7307, 0.2879, 0.6111], ["O", 0.9872, 0.3952, 0.8557], ["O", 0.5566, 0.0198, 0.5874], ["Ca", 0.1591, 0.1758, 0.9417], ["O", 0.2555, 0.3892, 0.8535], ["O", 0.7406, 0.3355, 0.6919], ["O", 0.4719, 0.2091, 0.6328], ["O", 0.7669, 0.7453, 0.7361], ["Ca", 0.6267, 0.7091, 0.6615], ["O", 0.2941, 0.694, 0.5857], ["O", 0.3722, 0.8146, 0.8682], ["Ca", 0.7187, 0.6018, 0.6088], ["Ca", 0.3486, 0.5179, 0.9352], ["Ca", 0.0478, 0.6112, 0.6102], ["Ca", 0.6482, 0.1386, 0.9375], ["Ca", 0.2308, 0.8898, 0.8842], ["O", 0.7304, 0.6122, 0.6774], ["Ca", 0.9834, 0.3363, 0.9393], ["O", 0.9499, 0.5807, 0.747], ["O", 0.99, 0.9312, 0.6879], ["Hf", 0.6868, 0.6532, 0.9458], ["Ca", 0.8225, 0.9807, 0.9377], ["Hf", 0.0356, 0.2805, 0.6091], ["Hf", 0.5644, 0.8567, 0.882], ["Ca", 0.3588, 0.9936, 0.6129], ["O", 0.3331, 0.1777, 0.9642], ["O", 0.8217, 0.1518, 0.9631], ["O", 0.2396, 0.6982, 0.7632], ["O", 0.6652, 0.9826, 0.9105], ["Ca", 0.3035, 0.2623, 0.6517], ["O", 0.0112, 0.0997, 0.9058], ["O", 0.475, 0.487, 0.637], ["Ca", 0.0871, 0.8661, 0.8191], ["O", 0.1654, 0.3493, 0.963], ["O", 0.5058, 0.4947, 0.9637], ["Ca", 0.8677, 0.1823, 0.8798]]}, "definitions": "The barrier for holes is the channel's valence edge less the insulator's, and that for electrons is the insulator's conduction edge less the channel's. By our own rule, the glass's valence edge passes over one filled level for every 20 anions, which in oxides usually puts it 0.2 to 0.7 eV under the highest, and with nitrogen can put it further. Its conduction edge passes over up to as many empty levels that are spread over fewer than ten atoms.", "run_times": ["r²SCAN and HSE06 on the channel's crystal (4 atoms): 11 s on 16 vCPUs (Intel Xeon).", "melt, quench and vibrations of the glass with PET-MAD, 6 runs (110 atoms): 959 to 2,317 s each on 4 vCPUs (AMD EPYC, Intel Xeon).", "r²SCAN relaxation of the glass in the DFT code, 6 runs (110 atoms): 158 to 1,323 s each on 16 vCPUs (AMD EPYC, Intel Xeon).", "levels of the glass in the DFT code, once with HSE06 and twice with dielectric-dependent PBE0, 6 runs (110 atoms): 441 to 880 s each on 16 vCPUs (AMD EPYC, Intel Xeon).", "melt and quench of the insulator on the channel with PET-MAD, 10 runs (287 atoms): 629 to 2,311 s each on 16 vCPUs (AMD EPYC, Intel Xeon).", "r²SCAN relaxation of the stack in the DFT code, 10 runs (377 atoms): 457 to 1,131 s each on 16 vCPUs (AMD EPYC, Intel Xeon)."]}